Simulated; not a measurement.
{"formula": "RbPbNpO6", "space_group": "Imma", "property": "Bader charges", "method": {"name": "r²SCAN, with Bader's analysis of the density", "program": "our DFT code", "known_error": "In our tests on over 100 crystals, our DFT code's and VASP's mean charges of an element differed by 0.01 e in the median, and by about 0.3 e at most, in perchlorates, where our DFT code's match a calculation with all the electrons."}, "notes": ["A Bader charge is not an oxidation state: in a salt it's usually smaller, and in an alloy it also counts how the atoms share the space.", "Our own script averages the atoms' charges, and gives any maximum of the density on a bond between two like atoms of a non-metal or metalloid to those atoms.", "The values leave out spin–orbit coupling.", "The remaining notes are on the crystal's structure and ground state.", "The ground state's two gaps alone don't show whether spin–orbit coupling has inverted the bands.", "Where empty 5f levels set the gap, that in r²SCAN can be far narrower than a hybrid functional's, and we haven't tested it against measurement.", "With spin–orbit coupling a gap in r²SCAN is usually too narrow, unless the bands are inverted, so it needn't be nearer the real one than the gap without."], "values": {"mean_charges_e": {"Rb": 0.93, "Pb": 2.19, "Np": 2.96, "O": -1.01}, "mean_basin_volumes_Å3": {"Rb": 31.7, "Pb": 14.2, "Np": 13.2, "O": 17.0}}, "structure": {"cell": {"a": 7.424, "b": 8.039, "c": 11.147}, "sites": [["Rb", "4e", 0, 0.25, 0.5933], ["Pb", "4c", 0.25, 0.25, 0.25], ["Np", "4a", 0, 0, 0], ["O", "4e", 0, 0.25, 0.3325], ["O", "4e", 0, 0.25, 0.9464], ["O", "16j", 0.1872, 0.0511, 0.1178]], "relaxed_in": "r²SCAN", "starting_structure": "a calculated one from the Alexandria database"}, "ground_state": {"method": "r²SCAN", "program": "our DFT code", "energy_above_hull_meV_per_atom": 108, "magnetic_order": "none"}, "notes_on_the_results": {"notes": ["The basins leave out 3% of the cell, where the density is under 0.001 electrons per bohr³."]}, "run_times": {"this_property": ["Our DFT code, r²SCAN single point with Bader charges (18 atoms, 5×5×5 k-mesh): 49 s on 4 vCPUs (Intel Xeon)."]}}